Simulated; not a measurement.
{"formula": "PdCuAl2", "space_group": "P4/mmm", "property": "orbital make-up of the electronic states", "method": {"name": "r²SCAN, with Löwdin's projections of the states", "program": "our DFT code", "known_error": "In our tests on 61 crystals, our DFT code and VASP agreed within 0.05 eV on a centre and 1 point on a share nine times in ten, but another choice of orbitals often changes a share by 10 to 60% of itself, and typically moves a centre by 0.1 eV, or by 0.3 for an early metal's d and 0.7 for a metal's p."}, "notes": ["Our DFT code projects the states on free atoms' orbitals, made orthogonal by Löwdin's method, and our own script averages over energy, so counts and shares are approximate.", "A shell's centre is the mean energy of the middle 80% of its filled states, over all its element's atoms, and its marks are the means around their 10% and 90% points. Its count includes its share of the bonds, so a formally empty shell has one too.", "Energies are from the Fermi level, and states are counted down to −12 eV, or −17 for Al 3p. A shell may have gaps between its marks, so its centre is a mean and needn't be a level. Weight in a distant band can pull a mark far out, and the centre too.", "Densities of states are of both spins, and are converged to about 5%, except beside narrow peaks and in dips. Those at the Fermi level are averaged over about 0.1 eV, so beside a steep edge they take in its tail.", "The rest of the states lies in shells that aren't named, such as most elements' outer s, or in no orbital, as between the atoms. Most metals' empty p shells aren't projected on, so their neighbours' counts and shares take in part of that weight."], "structure": {"cell": {"a": 3.005, "c": 6.004}, "sites": [["Pd", "1a", 0, 0, 0], ["Cu", "1b", 0, 0, 0.5], ["Al", "2h", 0.5, 0.5, 0.2574]], "relaxed_in": "r²SCAN", "starting_structure": "a calculated one from the Alexandria database"}, "values": {"filled_shells": {"Pd 4d": {"electrons_per_atom": 9.4, "centre_eV": -4.37, "lower_mark_eV": -6.3, "upper_mark_eV": -2.5}, "Cu 3d": {"electrons_per_atom": 9.7, "centre_eV": -4.22, "lower_mark_eV": -5.4, "upper_mark_eV": -3.2}, "Al 3p": {"electrons_per_atom": 2.4, "centre_eV": -4.5, "lower_mark_eV": -8.5, "upper_mark_eV": -0.9}}, "states_at_the_fermi_level_per_eV_per_atom": 0.2, "mean_states_per_eV_per_atom_in_ranges_from_the_fermi_level": {"−1.5 to 0 eV": 0.3, "−0.3 to 0 eV": 0.22, "0 to 0.3 eV": 0.19, "0 to 1.5 eV": 0.19}, "shares_at_the_fermi_level_percent": {"Al 3p": 54, "Pd 4d": 16, "Cu 3d": 7, "the rest": 23}, "states_at_the_fermi_level_per_eV_per_atom_of_its_element": {"Pd 4d": 0.12, "Cu 3d": 0.058, "Al 3p": 0.21}}, "ground_state": {"method": "r²SCAN", "program": "our DFT code", "energy_above_hull_meV_per_atom": 17, "magnetic_order": "none"}, "notes_on_the_results": {"notes": ["Within 1.5 eV of the Fermi level the density of states, per eV and atom and averaged over about 0.1 eV, is highest (0.38) at −1.25 eV. Within 1.5 eV of the Fermi level it is lowest (0.14) at +0.90 eV."]}, "run_times": {"this_property": ["Our DFT code, r²SCAN single point with density of states (4 atoms, 864 k-points, 5,324-point k-mesh for the density of states): 29 s on 4 vCPUs (Intel Xeon)."]}}